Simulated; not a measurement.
{"formula": "Ca2Cu3Al", "space_group": "P6_3/mmc", "property": "plasma frequency and Fermi velocity", "method": {"name": "r²SCAN", "program": "The DFT code and BoltzTraP2 26.3.1", "known_error": "In our tests on 28 metals, its plasma frequencies missed the measured ones by 13% in the median and were mostly too high, most of all in the magnets Fe and FeSn, at 1.7 and 2.6 times the measured."}, "notes": ["BoltzTraP2 interpolated the bands from 1368 irreducible k-points. The sums over the Fermi surface are at 300 K, without spin–orbit coupling. The plasma frequency is Drude's, unscreened. All electrons are taken to have one mean free path λ, which isn't calculated. Correlations that make electrons heavier are left out."], "values": {"plasma_frequency_eV": 3.97, "rms_fermi_velocity_1e5_m_per_s": 4.65, "resistivity_times_mean_free_path_1e-16_ohm_m2": 16.4, "lowest_plasma_frequency_eV": 3.44, "highest_plasma_frequency_eV": 4.86, "resistivity_times_mean_free_path_along_best_axis_1e-16_ohm_m2": 11.1, "resistivity_times_mean_free_path_along_worst_axis_1e-16_ohm_m2": 21.5}, "structure": {"cell": {"a": 5.453, "c": 8.413}, "sites": [["Ca", "4f", "1/3", "2/3", 0.058], ["Cu", "6h", 0.8353, 0.6706, 0.25], ["Al", "2a", 0, 0, 0]], "relaxed_in": "r²SCAN", "starting_structure": "a calculated one from the Alexandria database"}, "ground_state": {"method": "r²SCAN", "program": "dft", "energy_above_hull_meV_per_atom": 42, "magnetic_order": "none"}, "notes_on_the_results": {"notes": ["The plasma frequency is 3.44 eV in the ab plane and 4.86 along c, with a root mean square of 3.97. On their own k-mesh, these sums have 0.50 states per eV and atom at the Fermi level.", "The resistivity times λ is 21.5 × 10⁻¹⁶ Ω m² in the ab plane and 11.1 along c, with a harmonic mean of 16.4."]}, "run_times": {"this_property": ["r²SCAN single point with band energies (12 atoms, 245 k-points, bands at 48 k-points): 19 s on 4 vCPUs (AMD EPYC).", "r²SCAN single point with band energies, 9 runs (12 atoms, 245 k-points): from 12 s (bands at 95 k-points) to 28 s (bands at 684 k-points) on 16 vCPUs (AMD EPYC), summing to 3.3 min.", "BoltzTraP2, band interpolation and Boltzmann transport, 5 runs (12 atoms, 6 bands): from 8 s (48 irreducible k-points) to 29 s (1,368 irreducible k-points) on 4 vCPUs (AMD EPYC), summing to 75 s.", "Together these used 59 vCPU-minutes."]}}